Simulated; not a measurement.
{"property": "how strain changes a hop's barrier", "host": "bcc Nb", "formula": "Nb", "defect": "Mg on a site of Nb paired with a vacancy of Nb", "symbol": "Mg_Nb–v_Nb", "method": "Plane-wave PAW DFT, in a supercell of 128 sites with 4×4×4 k-points, Methfessel–Paxton smearing of 0.2 eV and the defect's own symmetry, at 0 K and without vibrations, dispersion or spin–orbit coupling. The starts are the lowest form and the highest saddle of the lowest path for long-range travel that a search with elastic bands had found in r²SCAN, without strain and with an older build. That path keeps the vacancy within 4.7 Å of the guest. PBEsol relaxed the atoms to 0.005 eV/Å without strain, and to 0.01 at each strain of the series. The saddle, to twice those forces, came from a minimum-mode search on 2×2×2 k-points that tested its curvature and order once but not its ends, and was mostly followed by relaxations across that mode and our own Newton steps along it. r²SCAN and RPBE each moved the atoms again, without strain. Each method has its own lattice and elastic constants, and its cutoff's middle is 390 eV in PBEsol, 450 eV in r²SCAN and 390 eV in RPBE. Each relaxed cell was searched for lower electronic states of that symmetry. A strained one starts from the unstrained structure and magnetic order, so another form may come lower under strain. Dipoles come from the stress less the perfect supercell's, averaged over the defect's own symmetry.", "known_error": "This kind missed its check against measurements. The main methods missed five measured migration volumes, all small and four of them in metals, by 93% of their mean size on average, and one in its sign. PBEsol came within 15% on average of ten activation volumes of diffusion in Cu, Ag, Au and Al, but those are mostly the vacancy's formation. Five interstitials' anisotropies at rest in bcc metals came within 4% on average, though four were measured only as one range. No compound or saddle's anisotropy was checked. The k-mesh suits the barrier and the migration volume, in which its error mostly cancels, but is coarse for each state's own relaxation volume and dipole. ", "definitions": "Strain and stress are positive in tension. The conventional cell's a lies along x and its b in the plane of x and y, and tensors are listed as xx, yy, zz, yz, xz and xy. The elastic dipole is minus the formation energy's slope in the strain, with the atoms' chemical potentials fixed. The relaxation volume is that energy's slope in the pressure, where 1 Å³ is 6.24 meV/GPa. It's the crystal's change of volume at a fixed number of sites. An atom's listed neighbours are only its nearest, and may leave out bonds that are over about a tenth longer. So these volumes and the series leave out the new site that a vacancy's atom may take elsewhere, which its formation volume and enthalpy would include. The barrier is the saddle's energy over the lowest form's, which needn't lie beside it, and leaves out the defect's formation. The migration dipole is the saddle's less the mean over the lowest form's orientations, and a positive migration volume means that pressure raises the barrier. Under biaxial strain the crystal is a film on the named plane with a free face, and under uniaxial stress a bar along the named direction with free sides, both by linear elasticity. Slopes are for the printed orientation under each equivalent plane or direction. The series takes at each sign the one that lowers the energy most, as if the defect could turn, and does so for the form and the saddle separately, so it gives the easiest copy of this hop, which needn't be enough for long-range travel. The barrier's slopes hold only while a strain splits the lowest form's orientations by less than kT.", "notes": ["PBEsol's C44 for niobium is about half the measured one.", "Another form lay within 0.15 eV of the lowest, and could fall below it under strain."], "host_crystal": {"space_group": "Im-3m", "a_b_c_Å": {"PBEsol": [3.271, 3.271, 3.271], "r²SCAN": [3.303, 3.303, 3.303], "RPBE": [3.329, 3.329, 3.329]}, "volume_per_atom_Å3": {"PBEsol": 17.51, "r²SCAN": 18.02, "RPBE": 18.45}, "bulk_modulus_GPa": {"PBEsol": 182, "r²SCAN": 175, "RPBE": 163}, "elastic_constants_in_PBEsol_GPa": {"C11": 265, "C12": 141, "C44": 15}}, "lowest_form": {"structure_in_PBEsol": {"point_group_within_0.04_Å": "3m", "in_words": "One Mg has 10 Nb at 2.90 to 3.10 Å, and lies 0.30 Å from a site of Nb, which in the perfect crystal has 8 neighbours at a mean 2.83 Å. A site of Nb, which in the perfect crystal has 8 neighbours at a mean 2.83 Å, is empty, with 1 Nb at 2.52 Å, 1 Mg at 2.54 Å and 6 Nb at 2.79 Å from its middle. The host's other largest moves are Nb by 0.32 Å.", "nearest_atoms_Å": ["Mg -0.73 -0.73 0.73", "Nb 2.19 2.19 -2.19", "Nb 2.37 -0.86 0.86", "Nb -0.86 2.37 0.86", "Nb -0.86 -0.86 -2.37", "Nb 2.30 -0.97 -2.30", "Nb 2.30 2.30 0.97", "Nb -0.97 2.30 -2.30", "Nb -2.67 0.79 -0.79", "Nb 0.79 0.79 2.67", "Nb 0.79 -2.67 -0.79", "Nb -2.51 -2.51 -0.83", "Nb 0.83 -2.51 2.51", "Nb -2.51 0.83 2.51", "Nb -2.48 -2.48 2.48"]}, "Bader_charges_and_volumes_in_PBEsol": "Mg +1.39 e and 6.8 Å³", "elastic_dipole_eV": {"PBEsol": [-6.5, -6.5, -6.5, 1.5, 1.5, -1.5], "r²SCAN": [-6.0, -6.0, -6.0, 2.0, 2.0, -2.0], "RPBE": [-5.3, -5.3, -5.3, 1.3, 1.3, -1.3]}, "relaxation_volume_Å3": {"PBEsol": -5.7, "r²SCAN": -5.5, "RPBE": -5.2}}, "saddle": {"structure_in_PBEsol": {"point_group_within_0.04_Å": "m", "in_words": "One Mg has 10 Nb at 2.84 to 3.15 Å, and lies 0.22 Å from a site of Nb, which in the perfect crystal has 8 neighbours at a mean 2.83 Å. One Nb lies between the sites, with 6 Nb at 2.76 to 2.83 Å. A site of Nb, which in the perfect crystal has 8 neighbours at a mean 2.83 Å, is empty, with 1 Nb at 2.58 Å, 1 Mg at 2.66 Å and 5 Nb at 2.77 to 2.95 Å from its middle. A site of Nb, which in the perfect crystal has 8 neighbours at a mean 2.83 Å, is empty, with 7 Nb at 2.57 to 2.92 Å from its middle.", "nearest_atoms_Å": ["Mg -1.72 -1.72 0.60", "Nb 0.57 0.57 -0.17", "Nb 2.86 2.86 2.11", "Nb -1.75 -1.75 -2.50", "Nb 2.91 2.91 -1.04", "Nb 1.43 -1.86 -2.54", "Nb -1.86 1.43 -2.54", "Nb 1.38 1.38 -2.68", "Nb 3.09 -0.33 -1.00", "Nb -0.33 3.09 -1.00", "Nb 1.42 -1.97 0.69", "Nb -1.97 1.42 0.69", "Nb 2.95 -0.30 2.21", "Nb -0.30 2.95 2.21", "Nb -0.20 -0.20 2.45", "Nb -3.57 -0.14 -0.97", "Nb -0.14 -3.57 -0.97", "Nb -3.45 -3.45 -1.02", "Nb -3.54 -0.20 2.35", "Nb -0.20 -3.54 2.35"]}, "Bader_charges_and_volumes_in_PBEsol": "Mg +1.41 e and 6.4 Å³; Nb +0.04 e and 20.9 Å³", "elastic_dipole_eV": {"PBEsol": [-7.2, -7.2, -5.8, -1.6, -1.6, -2.6], "r²SCAN": [-7.4, -7.4, -4.8, -2.0, -2.0, -2.5], "RPBE": [-5.7, -5.7, -4.7, -1.5, -1.5, -2.6]}, "relaxation_volume_Å3": {"PBEsol": -6.0, "r²SCAN": -6.0, "RPBE": -5.3}}, "hop": {"largest_moves_between_its_ends": "Nb by (-1.4, -1.4, -1.6) Å", "barrier_eV": {"PBEsol": 0.61, "r²SCAN": 0.56, "RPBE": 0.57}, "migration_dipole_eV": {"PBEsol": [-0.8, -0.8, 0.6, -1.6, -1.6, -2.6], "r²SCAN": [-1.4, -1.4, 1.1, -2.0, -2.0, -2.5], "RPBE": [-0.4, -0.4, 0.6, -1.5, -1.5, -2.6]}, "migration_volume_Å3": {"PBEsol": -0.3, "r²SCAN": -0.5, "RPBE": -0.1}, "slopes_of_the_barrier": {"meV_per_%_of_biaxial_strain": {"(1 1 0)": {"PBEsol": -77, "r²SCAN": -83, "RPBE": -72}, "(1 -1 0)": {"PBEsol": 56, "r²SCAN": 45, "RPBE": 57}, "(1 0 -1), (0 1 -1)": {"PBEsol": 48, "r²SCAN": 64, "RPBE": 43}, "(1 0 1), (0 1 1)": {"PBEsol": -33, "r²SCAN": -37, "RPBE": -34}}, "meV_per_%_of_strain_under_uniaxial_stress": {"[1 0 0], [0 1 0]": {"PBEsol": 7, "r²SCAN": 13, "RPBE": 5}, "[0 0 1]": {"PBEsol": -12, "r²SCAN": -21, "RPBE": -8}}}, "classical_rates_with_an_assumed_prefactor_of_1e13_per_s": {"at_400_°C": {"log10_of_hops_per_s": {"PBEsol": 8.4, "r²SCAN": 8.8, "RPBE": 8.7}, "factor_at_1_GPa_of_pressure": {"PBEsol": 1.0, "r²SCAN": 1.1, "RPBE": 1.0}, "range_of_the_methods_in_decades": 0.3}}}, "agreement_of_the_methods": "Each of the defect's volumes and slopes has 3 methods. Of the 9 that aren't close to zero, they agree on every sign, and their range is a median 21% of the largest size.", "series_in_PBEsol": {"hydrostatic_pressure": {"volume_change_%": [-1.5, 0.0, 1.5], "pressure_GPa": [2.82, 0.0, -2.65], "lowest_form": {"mean_distance_from_Mg_to_its_10_nearest_Nb_Å": [2.964, 2.988, 3.014], "mean_distance_from_an_empty_site_of_Nb_to_its_neighbours_Å": [2.702, 2.724, 2.751]}, "saddle": {"mean_distance_from_Mg_to_its_10_nearest_Nb_Å": [2.966, 2.988, 3.011], "mean_distance_from_an_empty_site_of_Nb_to_its_neighbours_less_any_that_has_left_its_site_Å": [2.774, 2.792, 2.811]}, "barrier_eV": [0.606, 0.61, 0.615]}, "biaxial_strain_on_(1 1 0)_unless_another_is_named": {"strain_%": [-2.0, -1.0, 0.0, 1.0, 2.0], "stress_GPa": [-2.98, -1.47, 0.0, 1.09, 1.8], "volume_change_per_unit_strain": 0.49, "lowest_form": {"plane": ["(1 -1 0)", "(1 -1 0)", null, "(1 1 0)", "(1 1 0)"], "mean_distance_from_Mg_to_its_10_nearest_Nb_Å": [2.975, 2.983, 2.988, 2.998, 3.002], "mean_distance_from_an_empty_site_of_Nb_to_its_neighbours_Å": [2.706, 2.716, 2.724, 2.731, 2.737]}, "saddle": {"plane": ["(1 -1 0)", "(1 -1 0)", null, "(1 1 0)", "(1 1 0)"], "mean_distance_from_Mg_to_its_10_nearest_Nb_Å": [2.974, 2.98, 2.988, 2.997, 3.006], "mean_distance_from_an_empty_site_of_Nb_to_its_neighbours_less_any_that_has_left_its_site_Å": [2.784, 2.787, 2.792, 2.798, 2.803]}, "barrier_eV": [0.553, 0.587, 0.61, 0.57, 0.554]}, "uniaxial_stress_along_[1 0 0]_unless_another_is_named": {"strain_%": [-1.0, 0.0, 1.0], "stress_GPa": [-1.64, 0.0, 1.69], "volume_change_per_unit_strain": 0.3, "lowest_form": {"mean_distance_from_Mg_to_its_10_nearest_Nb_Å": [2.984, 2.988, 2.994], "mean_distance_from_an_empty_site_of_Nb_to_its_neighbours_Å": [2.72, 2.724, 2.731]}, "saddle": {"direction": ["[1 0 0]", null, "[0 0 1]"], "mean_distance_from_Mg_to_its_10_nearest_Nb_Å": [2.984, 2.988, 2.995], "mean_distance_from_an_empty_site_of_Nb_to_its_neighbours_less_any_that_has_left_its_site_Å": [2.788, 2.792, 2.795]}, "barrier_eV": [0.598, 0.61, 0.592]}}, "run_times": ["PBEsol relaxation and search for lower states of the perfect supercell, in the DFT code (128 atoms): 72 s on 32 vCPUs (AMD EPYC).", "PBEsol relaxation and search for lower states, in the DFT code, 2 runs (127 atoms): 946 to 1,173 s each on 32 vCPUs (AMD EPYC 9755, Intel Xeon).", "PBEsol relaxations and searches for lower states under strain of the perfect supercell, in the DFT code, 5 runs (128 atoms): 153 to 750 s each on 32 vCPUs (AMD EPYC, Intel Xeon).", "PBEsol relaxations and searches for lower states under strain, in the DFT code, 3 runs (127 atoms): 865 to 3,610 s each on 32 vCPUs (AMD EPYC).", "PBEsol saddle search, in the DFT code (127 atoms): 972 s on 32 vCPUs (Intel Xeon).", "PBEsol saddle search and search for lower states, in the DFT code (127 atoms): 837 s on 32 vCPUs (Intel Xeon).", "PBEsol saddle searches and searches for lower states under strain, in the DFT code, 3 runs (127 atoms): 1,382 to 2,922 s each on 32 vCPUs (AMD EPYC, Intel Xeon).", "PBEsol saddle searches and searches for lower states under strain, in the DFT code, in which at least one calculation stopped for want of memory (127 atoms): 834 s on 32 vCPUs (Intel Xeon).", "r²SCAN relaxation and search for lower states of the perfect supercell, in the DFT code (128 atoms): 108 s on 32 vCPUs (Intel Xeon).", "r²SCAN relaxation and search for lower states, in the DFT code (127 atoms): 905 s on 32 vCPUs (Intel Xeon).", "r²SCAN saddle search and search for lower states, in the DFT code (127 atoms): 1,490 s on 32 vCPUs (AMD EPYC).", "RPBE relaxation and search for lower states of the perfect supercell, in the DFT code (128 atoms): 79 s on 32 vCPUs (AMD EPYC).", "RPBE relaxation and search for lower states, in the DFT code (127 atoms): 761 s on 32 vCPUs (Intel Xeon).", "RPBE saddle search and search for lower states, in the DFT code (127 atoms): 1,045 s on 32 vCPUs (AMD EPYC)."]}